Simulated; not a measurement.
{"series": "RhHCl2* + H* → RhCl2* + H2*, on the clean faces of conductors", "what_changes": "the face", "about": "These values are gathered from the members' own records, and the series may have further members that aren't given here. A pair of members is compared in the methods that have both. The methods disagree on it if two put it in opposite orders, each by more than any stated margin, and it's otherwise too close to tell if one is within that margin. Signs are counted likewise. A percentage is null where the mean size is within the margin. Agreement between methods doesn't show that they're right.", "quantities": [{"quantity": "the reaction's energy, in eV", "methods_and_checks": ["Plane-wave PAW DFT. rev-vdW-DF2 made the structures and vibrations, from starts that learned potentials proposed, and r²SCAN+rVV10, optB88-vdW and RPBE are single points on those structures. optB88-vdW is close kin to rev-vdW-DF2, so their agreement shows little, and RPBE has no dispersion, so it binds large fragments too weakly. A star marks what is adsorbed. Each fragment is alone in its cell on a clean face, where a film that grows is crowded and rough. Energies are electronic, with no zero-point energy unless they say so. Against 9 binding energies of H, O and small molecules on Ru, Rh and Ir, derived from measurements, the mean absolute error was 0.33 eV (29% of the mean size) in rev-vdW-DF2, 0.49 (43%) in r²SCAN+rVV10, 0.33 (29%) in optB88-vdW and 0.29 (25%) in RPBE. In rev-vdW-DF2, all of them were too strong. RPBE's error is mostly that of NH₃ and two alkanes, which it binds too weakly or not at all. In rev-vdW-DF2, 7 differences between them of over 0.2 eV (0.61 on average) were 25% off, and 100% had the right sign. So rev-vdW-DF2 missed our pass mark (0.2 eV and 25%, with differences under 50% off and 85% right in sign). Trends between faces are barely tested. No measured case had a halogen, a precursor or a large ligand, or was on Mo or a compound. In all 26 whole reactions that were checked against tabulated enthalpies (of metal halides, carbonyls and RuO₄), all four methods put the way from the gaseous precursor to the film too far uphill, by a mean 1.6 to 1.9 eV a molecule (47% to 57% of the mean size). Their spread doesn't show this error, and how it's shared among the steps is unknown."], "members": [{"member": "Rh(111)", "rev-vdW-DF2": 0.43, "r²SCAN+rVV10": 0.44, "optB88-vdW": 0.39, "RPBE": 0.42}, {"member": "RhAl(110)", "rev-vdW-DF2": 0.16, "r²SCAN+rVV10": 0.16, "optB88-vdW": 0.17, "RPBE": 0.04}], "agreement": {"margin": 0.05, "all methods but RPBE": {"on_each_member's_sign": {"agree": 2, "disagree": 0}, "on_each_pair's_order": {"agree": 1, "disagree": 0}}, "all methods": {"on_each_member's_sign": {"agree": 1, "disagree": 0, "too_close_to_tell": 1}, "on_each_pair's_order": {"agree": 1, "disagree": 0}}, "r²SCAN+rVV10 against rev-vdW-DF2": {"on_each_member's_sign": {"agree": 2, "disagree": 0}, "on_each_pair's_order": {"agree": 1, "disagree": 0}, "mean_difference": 0.005, "mean_absolute_difference_as_percent_of_the_mean_size": 1.7, "mean_absolute_difference_in_changes_between_members_as_percent_of_their_mean_size": 3.7}, "optB88-vdW against rev-vdW-DF2": {"on_each_member's_sign": {"agree": 2, "disagree": 0}, "on_each_pair's_order": {"agree": 1, "disagree": 0}, "mean_difference": -0.015, "mean_absolute_difference_as_percent_of_the_mean_size": 8.5, "mean_absolute_difference_in_changes_between_members_as_percent_of_their_mean_size": 18.5}, "RPBE against rev-vdW-DF2": {"on_each_member's_sign": {"agree": 1, "disagree": 0, "too_close_to_tell": 1}, "on_each_pair's_order": {"agree": 1, "disagree": 0}, "mean_difference": -0.065, "mean_absolute_difference_as_percent_of_the_mean_size": 22.0, "mean_absolute_difference_in_changes_between_members_as_percent_of_their_mean_size": 40.7}}}, {"quantity": "the barrier, as the rise from the reactants to the highest of them, the top and the products, in eV", "methods_and_checks": ["Plane-wave PAW DFT. rev-vdW-DF2 made the structures and vibrations, from starts that learned potentials proposed, and r²SCAN+rVV10, optB88-vdW and RPBE are single points on those structures. optB88-vdW is close kin to rev-vdW-DF2, so their agreement shows little, and RPBE has no dispersion, so it binds large fragments too weakly. A star marks what is adsorbed. Each fragment is alone in its cell on a clean face, where a film that grows is crowded and rough. Energies are electronic, with no zero-point energy unless they say so. Against 15 barriers of small molecules on Ru, Rh, Ir and NiAl, derived from measurements (three are those of functionals that match molecular beams, one of them RPBE), the mean absolute error was 0.41 eV (46% of the mean size) in rev-vdW-DF2, 0.50 (55%) in r²SCAN+rVV10, 0.35 (39%) in optB88-vdW and 0.16 (18%) in RPBE. On average rev-vdW-DF2 put the 7 from the gas 0.56 eV (77%) too low, the 5 splittings on the surface 0.29 eV (31%) too low and the 3 recombinations 0.28 eV (22%) too high. In rev-vdW-DF2, 29 differences between them of over 0.2 eV (0.87 on average) were 58% off, and 86% had the right sign. So rev-vdW-DF2 missed our pass mark (0.2 eV and 25%, with differences under 50% off and 85% right in sign). RPBE met it. Trends between faces are barely tested. No measured case had a halogen, a precursor or a large ligand, or was on Mo or a silicide. In all 26 whole reactions that were checked against tabulated enthalpies (of metal halides, carbonyls and RuO₄), all four methods put the way from the gaseous precursor to the film too far uphill, by a mean 1.6 to 1.9 eV a molecule (47% to 57% of the mean size). Their spread doesn't show this error, and how it's shared among the steps is unknown."], "members": [{"member": "Rh(111)", "note": "On the lowest proposed path DFT couldn't converge this step's saddle, so the barrier is only an estimate, which may be too high or too low.", "rev-vdW-DF2": 0.46, "r²SCAN+rVV10": 0.48, "optB88-vdW": 0.4, "RPBE": 0.44}, {"member": "RhAl(110)", "rev-vdW-DF2": 0.74, "r²SCAN+rVV10": 0.82, "optB88-vdW": 0.77, "RPBE": 0.68}], "agreement": {"margin": 0.05, "all methods but RPBE": {"on_each_member's_sign": {"agree": 2, "disagree": 0}, "on_each_pair's_order": {"agree": 1, "disagree": 0}}, "all methods": {"on_each_member's_sign": {"agree": 2, "disagree": 0}, "on_each_pair's_order": {"agree": 1, "disagree": 0}}, "r²SCAN+rVV10 against rev-vdW-DF2": {"on_each_member's_sign": {"agree": 2, "disagree": 0}, "on_each_pair's_order": {"agree": 1, "disagree": 0}, "mean_difference": 0.05, "mean_absolute_difference_as_percent_of_the_mean_size": 8.3, "mean_absolute_difference_in_changes_between_members_as_percent_of_their_mean_size": 21.4}, "optB88-vdW against rev-vdW-DF2": {"on_each_member's_sign": {"agree": 2, "disagree": 0}, "on_each_pair's_order": {"agree": 1, "disagree": 0}, "mean_difference": -0.015, "mean_absolute_difference_as_percent_of_the_mean_size": 7.5, "mean_absolute_difference_in_changes_between_members_as_percent_of_their_mean_size": 32.1}, "RPBE against rev-vdW-DF2": {"on_each_member's_sign": {"agree": 2, "disagree": 0}, "on_each_pair's_order": {"agree": 1, "disagree": 0}, "mean_difference": -0.04, "mean_absolute_difference_as_percent_of_the_mean_size": 6.7, "mean_absolute_difference_in_changes_between_members_as_percent_of_their_mean_size": 14.3}}}]}